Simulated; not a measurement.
{"material": "amorphous In₄₂Zn₄₀Mg₁₈ oxide", "family": "amorphous oxide semiconductors", "design": {"base": "In", "second": "Zn", "second_percent": 40, "third": "Mg", "third_percent": 18, "fourth": null, "fourth_percent": 0}, "nominal_atomic_percent": {"In": 19.0, "Mg": 8.14, "O": 54.75, "Zn": 18.1}, "method": "One cell of this glass, which learned potentials quenched from the melt and DFT then relaxed. One cell's values scatter about the glass's. Springs kept the hot anions from pairing. So fast a quench leaves more disorder than a real glass has, and the composition may really crystallise or unmix. VASP then calculated the cells in r²SCAN+rVV10 at one k-point, without spin. A cell counts as relaxed if no force is over 0.15 eV/Å. A learned potential proposes how the ions follow a strain or a field, and directions in which it slides are pinned. That can leave one cell's modulus a fifth too high. The moduli are Voigt's averages, an upper bound. Neighbours are counted within 1.32 times the cation's usual distance to its three nearest anions, and their means are over the cations. The mean bond length averages each kind of bond's median. The formation energy is from the elements' crystals and molecules, whose runs had their own cutoff and k-meshes, with no correction. The electrons' responses are plain r²SCAN's. ε∞ is from our DFT code, by perturbation theory on a 3×3×3 mesh, with the cells as VASP had relaxed them. The ions' part of κ is VASP's, with Born charges from a finite field at one k-point. The spectrum is VASP's, of independent electrons on a 3×3×3 mesh, with the empty bands raised by HSE06's shift. Tauc's line is fitted where α is 30,000 to 200,000 per cm, and no gap is given where it ends well below the cells' lowest transitions. The index is at 633 nm, from our DFT code's ε∞, with that spectrum's dispersion.", "check_against_measurements": {"summary": "Against measurements on dense films and bulk glasses of oxides and oxynitrides, this method's mean error, and its root-mean-square error in a change, were: density 1% low and 5% (45 cases); Young's modulus 18% low and 21% (29 cases); index 1% high and 3% (34 cases); dielectric constant κ 3% low and 37% (76 cases); Tauc gap 13% low and 23% (31 cases, and 1 with no value). Over amorphous materials of all sorts, they were 1% high and 2% for 50 bond lengths, and 1% high and 13% for 53 coordination numbers. No formation energy or thermal conductivity was compared. Those cases had ε∞ from VASP's finite field at one k-point, so the index and κ with our DFT code's ε∞ haven't been compared with measurements.", "properties": {"density": {"bar": "met", "least_change_taken_as_resolved": "12%"}, "Young's modulus": {"bar": "missed, with an error in a change of 21% (23% among films), against a bar of 11% and 64% for predicting no change", "least_change_taken_as_resolved": "26%"}, "refractive index": {"bar": "missed, with an error in a change of 4.1% among films, against a bar of 3.5% and 19% for predicting no change", "least_change_taken_as_resolved": "7%"}, "dielectric constant κ": {"bar": "missed, with an error in a change of 37% (45% among films), against a bar of 15% and 90% for predicting no change", "least_change_taken_as_resolved": "57%"}, "mean bond length": {"bar": "missed, with an error in a change of 2.7% among films, against a bar of 2% and 22% for predicting no change", "least_change_taken_as_resolved": "4%"}, "mean coordination number": {"bar": "missed, with an error in a change of 13% (15% among films), against a bar of 10% and 69% for predicting no change", "least_change_taken_as_resolved": "17%"}}}, "atoms_in_the_cell": {"In": 18, "Mg": 8, "O": 53, "Zn": 18}, "density_g_per_cm3": 5.655, "youngs_modulus_gpa": 108.097, "mean_coordination": 4.795, "mean_bond_length_angstrom": 2.069, "formation_energy_ev_per_atom": -1.837, "static_dielectric_constant": 11.895, "refractive_index": 2.093, "bulk_modulus_gpa": 101.402, "shear_modulus_gpa": 40.874, "electronic_dielectric_constant": 4.115, "hse06_gap_between_levels_at_gamma_ev": 2.236, "failures": [], "structure_from_the_learned_potential": {"cubic_cell_side_angstrom": 10.809, "positions_angstrom": {"In": [[4.807, 9.817, 10.235], [6.404, 1.983, 6.518], [9.239, 2.747, 1.765], [6.318, 9.553, 4.703], [5.363, 8.064, 2.166], [6.678, 4.64, 0.872], [10.318, 4.05, 4.898], [9.496, 9.672, 2.811], [3.986, 2.259, 1.074], [2.656, 4.626, 4.159], [0.577, 9.525, 5.624], [6.086, 5.554, 4.751], [8.669, 6.336, 2.61], [7.628, 8.029, 10.374], [6.789, 0.541, 1.594], [10.533, 8.614, 8.605], [3.806, 0.395, 3.895], [8.167, 5.286, 7.825]], "Mg": [[1.102, 4.877, 1.766], [8.47, 7.422, 5.632], [1.059, 3.67, 7.373], [1.977, 9.926, 1.227], [3.001, 8.121, 8.361], [1.199, 1.481, 5.865], [1.471, 0.442, 8.926], [9.318, 1.985, 7.834]], "O": [[8.706, 9.622, 9.287], [6.854, 6.279, 6.529], [2.435, 10.783, 5.417], [4.106, 5.94, 4.732], [9.496, 5.645, 6.16], [2.256, 6.314, 2.628], [8.979, 7.952, 1.196], [0.662, 9.639, 10.386], [1.251, 7.278, 8.098], [8.829, 4.824, 0.892], [9.474, 7.815, 3.923], [0.36, 3.058, 1.278], [7.65, 10.641, 3.546], [5.309, 2.007, 8.218], [8.194, 0.846, 6.598], [7.223, 2.619, 1.474], [9.092, 6.814, 9.173], [3.327, 6.677, 9.798], [10.532, 5.327, 3.2], [10.416, 1.485, 9.386], [5.241, 1.544, 2.863], [7.167, 8.861, 6.381], [0.77, 6.264, 0.316], [6.696, 5.251, 9.396], [2.088, 2.044, 7.566], [6.081, 6.678, 0.795], [6.468, 9.377, 0.904], [4.422, 9.125, 3.764], [9.788, 8.453, 6.638], [0.533, 10.353, 7.513], [9.076, 0.494, 1.371], [6.686, 7.536, 3.787], [2.506, 1.778, 10.302], [5.207, 0.348, 5.659], [10.458, 2.649, 6.448], [2.825, 3.692, 2.212], [1.386, 2.821, 4.368], [7.807, 3.226, 7.987], [5.821, 8.202, 9.2], [0.664, 8.934, 2.286], [0.477, 4.363, 9.122], [3.299, 10.093, 8.743], [7.077, 4.946, 3.0], [1.42, 4.935, 5.911], [3.603, 8.775, 0.922], [6.026, 3.454, 5.153], [4.077, 8.324, 6.732], [2.62, 0.679, 2.168], [1.497, 7.762, 5.12], [8.86, 2.757, 3.856], [4.986, 3.795, 10.803], [5.276, 0.863, 0.108], [10.489, 0.072, 4.351]], "Zn": [[0.048, 8.031, 0.663], [0.491, 6.571, 6.405], [2.793, 6.981, 0.918], [6.16, 3.345, 9.235], [5.163, 6.287, 9.833], [5.845, 7.78, 7.29], [6.726, 2.904, 3.459], [9.929, 5.421, 10.26], [8.929, 1.073, 4.811], [0.667, 7.255, 3.419], [9.745, 0.053, 10.445], [3.44, 7.743, 4.975], [8.413, 9.893, 7.351], [1.497, 2.152, 2.607], [3.568, 2.033, 8.715], [1.671, 5.83, 9.352], [0.816, 2.746, 10.217], [3.79, 10.354, 6.825]]}}, "structure_relaxed_by_dft": {"cubic_cell_side_angstrom": 10.797, "positions_angstrom": {"In": [[4.797, 9.807, 10.215], [6.391, 1.977, 6.512], [9.225, 2.754, 1.76], [6.308, 9.54, 4.698], [5.35, 8.056, 2.164], [6.665, 4.637, 0.866], [10.31, 4.044, 4.893], [9.477, 9.657, 2.806], [3.977, 2.25, 1.068], [2.661, 4.624, 4.155], [0.575, 9.521, 5.611], [6.083, 5.545, 4.745], [8.664, 6.324, 2.616], [7.614, 8.02, 10.359], [6.783, 0.539, 1.585], [10.51, 8.614, 8.591], [3.798, 0.402, 3.895], [8.153, 5.272, 7.815]], "Mg": [[1.118, 4.869, 1.764], [8.458, 7.41, 5.633], [1.08, 3.677, 7.37], [1.967, 9.914, 1.22], [2.997, 8.122, 8.345], [1.211, 1.484, 5.869], [1.451, 0.453, 8.907], [9.316, 1.978, 7.823]], "O": [[8.684, 9.617, 9.279], [6.839, 6.266, 6.531], [2.426, 10.774, 5.413], [4.105, 5.923, 4.769], [9.464, 5.627, 6.141], [2.277, 6.299, 2.631], [8.957, 7.939, 1.196], [0.651, 9.618, 10.367], [1.246, 7.292, 8.09], [8.816, 4.825, 0.897], [9.458, 7.806, 3.923], [0.36, 3.062, 1.281], [7.638, 10.636, 3.54], [5.328, 1.945, 8.227], [8.186, 0.853, 6.588], [7.214, 2.612, 1.44], [9.083, 6.812, 9.157], [3.327, 6.673, 9.77], [10.531, 5.315, 3.188], [10.404, 1.493, 9.38], [5.229, 1.548, 2.851], [7.173, 8.846, 6.368], [0.785, 6.258, 0.322], [6.706, 5.24, 9.4], [2.102, 2.046, 7.569], [6.053, 6.667, 0.797], [6.461, 9.364, 0.91], [4.411, 9.12, 3.752], [9.797, 8.416, 6.624], [0.493, 10.371, 7.495], [9.07, 0.501, 1.379], [6.674, 7.521, 3.791], [2.488, 1.748, 10.305], [5.204, 0.355, 5.65], [10.464, 2.648, 6.45], [2.828, 3.685, 2.203], [1.402, 2.817, 4.369], [7.8, 3.212, 7.986], [5.818, 8.205, 9.187], [0.656, 8.92, 2.282], [0.468, 4.366, 9.109], [3.277, 10.095, 8.731], [7.067, 4.939, 2.99], [1.417, 4.937, 5.904], [3.592, 8.766, 0.912], [6.034, 3.451, 5.151], [4.073, 8.33, 6.721], [2.621, 0.672, 2.164], [1.495, 7.76, 5.11], [8.855, 2.765, 3.845], [4.966, 3.787, 10.782], [5.275, 0.863, 0.097], [10.473, 0.069, 4.331]], "Zn": [[0.039, 8.017, 0.663], [0.475, 6.576, 6.395], [2.796, 6.966, 0.909], [6.159, 3.315, 9.235], [5.156, 6.265, 9.808], [5.838, 7.772, 7.278], [6.713, 2.894, 3.444], [9.915, 5.426, 10.258], [8.912, 1.073, 4.793], [0.673, 7.238, 3.418], [9.727, 0.063, 10.439], [3.432, 7.731, 4.965], [8.395, 9.896, 7.344], [1.496, 2.144, 2.603], [3.584, 1.976, 8.731], [1.657, 5.839, 9.336], [0.822, 2.755, 10.212], [3.791, 10.354, 6.819]]}}, "run_times": ["r²SCAN response to a field in our DFT code, 4 runs (97 to 102 atoms): 26 to 33 s each on one H100."]}